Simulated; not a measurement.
{"material": "amorphous SiO₂/largely crystalline HfO₂ with an oxide layer of 75% Ce and 25% Nb", "family": "dipole layers between amorphous silica and largely crystalline hafnia", "design": {"dopant": "Nb", "codopant": "Ce", "share": 75}, "added_cations_1e14_per_cm2": {"Ce": 5.44, "Nb": 1.81}, "method": "Learned potentials made this structure. NEP89 quenched the two films, and PET-MAD relaxed them, and then, with every mass set to 25 u, melted the middle of the stack at 5000 K, held it at 3200 K for 4.5 ps, cooled it to 1400 K in 9 ps and then to 100 K, and relaxed it. r²SCAN at 500 eV (PAW, Γ point, dipole correction) then relaxed it for up to 12 steps, towards 0.12 eV/Å. Atoms tagged 0 stayed where the potentials put them, and those tagged 2 moved as one body. The undoped stacks' and crystalline oxides' values were calculated beforehand in the DFT code, with the same PAW files. A threshold shift is the vacuum step of a blank, which is the same stack with a layer of HfO₂, less this stack's.", "check_against_measurements": "This method missed its check: for six elements, differences between mean shifts were 0.32 V off, where 0.25 was allowed and predicting no change gives 0.44. That supports a large change's direction, and not its size. The other quantities are unchecked. No measured shift was compared for Ce. No measured shift was compared for Nb.", "limits": "There is no silicon channel, gate metal or fixed charge, and the layer was put at the interface by hand. The potentials have no explicit long-range electrostatics. PET-MAD's energies favour large dipoles more than r²SCAN's do, so it probably exaggerates differences between layers. The slab's free faces can set its gap. The melt's height is fixed by an assumed volume for each oxide, which the added thickness mostly repeats.", "note": "This is one small glass. Its step scatters from glass to glass by 0.6 to 1.2 V, depending on the layer, so only the mean of many is a prediction. A state's shares are as the DFT code divides it among the atoms, and another division would give other shares.", "zero_of_the_shifts": "The blank only adds HfO₂ to HfO₂, which should shift nothing, yet its vacuum step lies 0.26 ± 0.05 V from that of the stack with no layer, for an unknown cause. So the zero of these shifts is unsure by about that much, and those from the blank were mostly more negative than the measured ones.", "threshold_shift_of_all_cells_V": {"mean": -0.548, "standard_error": 0.058, "cells": 121, "mean_from_the_stack_with_no_layer": -0.285}, "r2SCAN": {"vacuum_step_hafnia_less_silica_eV": -1.251, "slab_gap_eV": 1.609, "highest_filled_state_shares": {"Si": 0.0, "O": 0.95, "Hf": 0.04, "Ce": 0.0, "Nb": 0.0}, "lowest_empty_state_shares": {"Si": 0.0, "O": 0.04, "Hf": 0.0, "Ce": 0.95, "Nb": 0.0}, "threshold_shift_V": -1.15, "largest_force_left_eV_per_angstrom": 0.519, "dopants": {"Ce": {"effective_coordination_number": 4.62, "oxygen_bond_angstrom": 2.207, "share_of_its_oxygens_on_Si": 0.4, "share_of_its_oxygens_on_Hf": 0.52}, "Nb": {"effective_coordination_number": 4.92, "oxygen_bond_angstrom": 1.926, "share_of_its_oxygens_on_Si": 0.1, "share_of_its_oxygens_on_Hf": 0.7}}, "Si_O_Si_bridges": 40, "oxygens_on_one_Si": 16, "O_O_bonds": 0}, "structure_from_the_learned_potentials": {"cell_angstrom": [10.5, 10.5, 30.0], "elements": "Si O O O O O Si Si Si O O Si O O O O Si O Si O O Si Si O O O Si O O Si O O Si Si O Si O Si O O Si Si Si O O O O O Si O O O O O O O O O Si O O O Si O Si O Si O O O Si O Hf Hf Hf O O O O O O O O O O O O Hf Hf Hf O O Hf Hf Hf O Hf Hf O Hf Hf O O O O O Hf O O O Hf Hf O Hf O O O Hf O Hf O O O O O O O O Hf O O O O O O Hf Hf Hf O Hf O O O O Ce Ce O Ce O O O Ce O O O O O O O O Ce Nb O O Ce O O O Nb", "tags": "1110001011101001010110000001010001111000110010010101001010110110100101012222112221122111111211222121212111221111211122122111122222122121222111221111111111111111111111111", "positions_angstrom": [[0.206, 6.18, 13.657], [9.225, 5.346, 9.943], [4.279, 9.235, 12.151], [1.648, 9.165, 5.745], [3.771, 7.743, 5.367], [7.476, 1.032, 6.008], [5.495, 10.155, 11.661], [8.667, 5.42, 8.421], [2.901, 6.251, 12.812], [0.764, 3.794, 11.342], [5.915, 3.39, 11.25], [5.131, 8.196, 6.154], [0.728, 0.028, 15.289], [7.151, 5.95, 8.301], [3.136, 3.356, 7.31], [1.78, 5.797, 13.864], [9.757, 3.975, 6.399], [10.283, 9.067, 11.881], [4.71, 3.02, 7.282], [6.137, 9.39, 10.384], [1.94, 4.54, 9.282], [0.182, 9.459, 6.361], [2.316, 7.725, 6.063], [6.136, 0.165, 8.03], [9.752, 8.157, 6.024], [8.655, 4.036, 7.587], [6.038, 0.501, 6.47], [2.086, 9.814, 10.808], [9.465, 2.635, 5.594], [2.259, 4.092, 10.805], [4.958, 1.707, 6.344], [1.26, 6.576, 5.644], [10.224, 6.617, 6.209], [3.091, 8.634, 11.257], [4.434, 2.214, 18.759], [4.828, 2.557, 10.427], [4.953, 1.05, 11.032], [5.891, 5.716, 7.312], [1.317, 1.88, 8.612], [0.708, 3.971, 7.116], [7.047, 10.242, 9.316], [9.907, 4.696, 11.337], [0.189, 0.71, 8.771], [9.818, 6.382, 7.78], [8.799, 3.747, 11.915], [0.458, 9.828, 7.937], [9.933, 0.17, 5.645], [7.587, 1.022, 10.157], [9.016, 1.282, 6.361], [3.245, 2.835, 10.736], [6.062, 6.858, 6.138], [10.407, 0.563, 10.327], [9.345, 1.273, 7.982], [4.539, 5.926, 8.204], [3.588, 7.743, 10.007], [2.402, 7.455, 7.674], [2.542, 7.282, 21.013], [9.585, 5.311, 5.471], [0.722, 10.336, 11.533], [4.372, 6.346, 13.426], [4.741, 8.423, 7.725], [8.254, 9.203, 8.965], [0.017, 0.871, 14.084], [5.104, 2.772, 8.827], [8.707, 2.261, 17.699], [5.697, 9.625, 5.648], [1.774, 3.389, 8.181], [9.858, 4.945, 14.149], [5.662, 4.224, 6.713], [8.399, 5.318, 16.374], [3.788, 7.325, 8.48], [10.319, 7.607, 14.263], [4.329, 4.608, 24.193], [7.829, 9.861, 24.211], [6.078, 1.944, 23.096], [7.829, 0.829, 22.819], [2.309, 9.783, 20.433], [10.361, 2.285, 14.896], [6.08, 8.566, 24.58], [4.33, 3.355, 22.608], [7.832, 8.61, 22.626], [5.995, 4.689, 20.486], [9.981, 8.282, 16.915], [6.076, 5.755, 24.626], [6.075, 0.509, 24.632], [9.076, 0.45, 13.465], [6.014, 2.158, 20.957], [8.818, 3.72, 15.239], [4.202, 8.447, 20.415], [0.917, 1.607, 16.772], [6.804, 0.176, 17.54], [4.329, 0.828, 22.811], [7.759, 3.736, 20.544], [0.954, 3.322, 20.416], [4.328, 9.862, 24.208], [0.828, 0.829, 22.812], [0.828, 4.61, 24.199], [2.804, 0.78, 19.24], [4.331, 8.608, 22.625], [8.587, 9.468, 17.667], [7.827, 4.608, 24.197], [7.653, 2.474, 16.496], [2.578, 0.512, 24.629], [7.939, 7.765, 11.867], [5.989, 7.593, 20.94], [2.327, 2.943, 16.395], [2.58, 7.198, 23.105], [9.575, 3.316, 24.572], [3.79, 7.316, 18.844], [2.662, 2.116, 20.93], [4.393, 3.606, 20.447], [0.642, 8.602, 20.45], [9.582, 8.568, 24.582], [7.854, 8.255, 20.428], [1.236, 2.066, 18.846], [4.898, 5.058, 16.021], [7.829, 6.084, 22.813], [9.578, 1.947, 23.1], [3.697, 4.644, 18.633], [9.58, 7.199, 23.107], [2.58, 5.757, 24.626], [9.877, 3.305, 17.235], [7.757, 2.383, 19.002], [7.381, 2.765, 14.076], [0.86, 4.878, 19.113], [2.58, 3.316, 24.564], [0.824, 3.356, 22.614], [9.58, 0.511, 24.633], [2.579, 1.945, 23.095], [7.828, 3.356, 22.611], [9.653, 9.478, 19.536], [9.578, 5.756, 24.626], [0.83, 6.081, 22.812], [1.021, 0.818, 12.772], [0.829, 8.607, 22.625], [6.174, 0.889, 19.304], [0.828, 9.863, 24.207], [6.079, 7.199, 23.105], [6.077, 3.314, 24.566], [4.071, 3.466, 16.957], [6.707, 7.414, 14.756], [9.629, 2.666, 20.948], [4.33, 6.081, 22.808], [2.579, 8.569, 24.579], [1.573, 8.281, 16.415], [7.507, 2.094, 12.021], [9.593, 7.36, 21.059], [6.524, 0.907, 15.376], [7.847, 7.782, 18.487], [2.647, 4.714, 20.877], [6.449, 10.5, 12.935], [8.405, 8.696, 13.808], [3.017, 5.256, 11.564], [9.526, 0.868, 17.577], [8.021, 9.701, 15.615], [1.082, 7.419, 18.923], [7.225, 10.091, 20.238], [4.911, 1.927, 15.943], [2.324, 7.663, 12.274], [10.347, 6.137, 11.997], [9.644, 6.01, 17.848], [2.467, 5.995, 19.399], [4.584, 10.15, 19.42], [1.312, 6.379, 16.622], [9.215, 7.933, 10.38], [3.886, 7.973, 15.762], [2.08, 0.034, 17.52], [8.664, 5.107, 19.526], [5.054, 6.726, 15.15]]}, "structure_after_r2SCAN": {"cell_angstrom": [10.5, 10.5, 30.0], "elements": "Si O O O O O Si Si Si O O Si O O O O Si O Si O O Si Si O O O Si O O Si O O Si Si O Si O Si O O Si Si Si O O O O O Si O O O O O O O O O Si O O O Si O Si O Si O O O Si O Hf Hf Hf O O O O O O O O O O O O Hf Hf Hf O O Hf Hf Hf O Hf Hf O Hf Hf O O O O O Hf O O O Hf Hf O Hf O O O Hf O Hf O O O O O O O O Hf O O O O O O Hf Hf Hf O Hf O O O O Ce Ce O Ce O O O Ce O O O O O O O O Ce Nb O O Ce O O O Nb", "tags": "1110001011101001010110000001010001111000110010010101001010110110100101012222112221122111111211222121212111221111211122122111122222122121222111221111111111111111111111111", "positions_angstrom": [[-0.1, 5.912, 13.861], [9.093, 5.364, 9.987], [4.088, 9.068, 12.108], [1.648, 9.165, 5.745], [3.771, 7.743, 5.367], [7.476, 1.032, 6.008], [5.164, 10.126, 11.563], [8.667, 5.42, 8.421], [2.66, 6.046, 12.943], [0.61, 3.808, 11.322], [5.654, 2.895, 11.4], [5.131, 8.196, 6.154], [0.059, -0.361, 15.538], [7.151, 5.95, 8.301], [3.136, 3.356, 7.31], [1.491, 5.559, 13.933], [9.757, 3.975, 6.399], [9.846, 8.86, 11.583], [4.71, 3.02, 7.282], [6.182, 9.278, 10.541], [1.923, 4.525, 9.314], [0.182, 9.459, 6.361], [2.316, 7.725, 6.063], [6.136, 0.165, 8.03], [9.752, 8.157, 6.024], [8.655, 4.036, 7.587], [6.038, 0.501, 6.47], [1.799, 9.61, 10.981], [9.465, 2.635, 5.594], [2.145, 3.996, 10.828], [4.958, 1.707, 6.344], [1.26, 6.576, 5.644], [10.224, 6.617, 6.209], [2.853, 8.442, 11.291], [3.488, 2.039, 18.959], [4.626, 2.3, 10.332], [4.533, 0.675, 10.49], [5.891, 5.716, 7.312], [1.317, 1.88, 8.612], [0.708, 3.971, 7.116], [6.99, 10.19, 9.339], [9.71, 4.629, 11.358], [0.189, 0.71, 8.771], [9.818, 6.382, 7.78], [8.596, 3.649, 11.875], [0.458, 9.828, 7.937], [9.933, 0.17, 5.645], [7.464, 0.958, 10.203], [9.016, 1.282, 6.361], [3.07, 2.695, 10.67], [6.062, 6.858, 6.138], [10.378, 0.612, 10.336], [9.345, 1.273, 7.982], [4.539, 5.926, 8.204], [3.476, 7.664, 10.014], [2.402, 7.455, 7.674], [1.526, 7.086, 21.22], [9.585, 5.311, 5.471], [0.358, 10.113, 11.532], [4.042, 6.251, 13.719], [4.741, 8.423, 7.725], [8.139, 9.061, 9.112], [-0.594, 0.414, 14.258], [5.104, 2.772, 8.827], [7.806, 2.12, 17.854], [5.697, 9.625, 5.648], [1.774, 3.389, 8.181], [9.603, 4.66, 14.419], [5.662, 4.224, 6.713], [7.816, 5.257, 16.344], [3.788, 7.325, 8.48], [10.092, 7.34, 14.55], [3.333, 4.455, 24.426], [6.834, 9.708, 24.444], [5.083, 1.791, 23.329], [6.833, 0.676, 23.052], [1.374, 9.597, 20.71], [9.668, 1.858, 15.047], [5.085, 8.414, 24.813], [3.334, 3.202, 22.841], [6.837, 8.457, 22.858], [5.015, 4.516, 20.738], [8.858, 8.115, 16.901], [5.081, 5.603, 24.858], [5.08, 0.357, 24.865], [8.52, -0.185, 13.698], [5.074, 1.976, 21.153], [8.328, 3.544, 15.404], [3.184, 8.274, 20.649], [0.047, 1.307, 17.015], [5.838, 0.103, 17.681], [3.333, 0.675, 23.044], [6.768, 3.518, 20.76], [-0.028, 3.132, 20.642], [3.333, 9.71, 24.441], [-0.167, 0.676, 23.044], [-0.167, 4.457, 24.431], [1.874, 0.606, 19.54], [3.336, 8.455, 22.857], [7.561, 9.362, 17.936], [6.832, 4.455, 24.429], [6.862, 2.428, 16.586], [1.583, 0.36, 24.862], [7.382, 7.642, 12.685], [4.997, 7.458, 21.159], [1.46, 2.64, 16.687], [1.585, 7.045, 23.338], [8.58, 3.163, 24.804], [2.751, 7.192, 19.04], [1.702, 1.955, 21.174], [3.415, 3.45, 20.682], [-0.319, 8.434, 20.68], [8.586, 8.416, 24.814], [6.856, 8.052, 20.656], [0.285, 1.856, 19.098], [4.028, 4.94, 16.403], [6.834, 5.931, 23.046], [8.582, 1.794, 23.333], [2.72, 4.468, 18.868], [8.585, 7.046, 23.339], [1.585, 5.604, 24.859], [9.057, 3.104, 17.424], [6.813, 2.247, 19.133], [7.01, 2.64, 14.155], [-0.165, 4.711, 19.389], [1.584, 3.164, 24.796], [-0.171, 3.203, 22.847], [8.584, 0.359, 24.866], [1.583, 1.792, 23.327], [6.833, 3.204, 22.844], [8.818, 9.312, 19.644], [8.583, 5.604, 24.859], [-0.165, 5.928, 23.045], [0.416, 0.434, 12.941], [-0.166, 8.454, 22.857], [5.231, 0.735, 19.455], [-0.167, 9.71, 24.44], [5.084, 7.046, 23.337], [5.082, 3.162, 24.798], [3.184, 3.277, 17.192], [5.923, 7.352, 15.575], [8.638, 2.49, 21.167], [3.335, 5.928, 23.04], [1.583, 8.416, 24.811], [0.764, 8.047, 16.732], [7.415, 1.899, 12.146], [8.607, 7.212, 21.273], [5.779, 0.934, 15.367], [6.947, 7.575, 18.725], [1.665, 4.549, 21.084], [5.813, 10.848, 12.862], [7.964, 8.187, 14.738], [2.946, 5.0, 11.766], [8.596, 0.702, 17.77], [7.136, 9.765, 15.846], [0.06, 7.266, 19.123], [6.425, 9.901, 20.199], [4.158, 1.925, 16.054], [2.124, 7.407, 12.274], [9.925, 5.984, 12.252], [8.666, 5.885, 18.127], [1.464, 5.809, 19.582], [3.666, 9.995, 19.733], [0.564, 6.131, 17.031], [8.235, 7.804, 10.876], [2.936, 7.79, 15.995], [1.175, -0.218, 17.844], [7.638, 4.892, 19.702], [4.263, 6.602, 15.58]]}, "run_times": ["melt and quench of 2 cells with the learned potential PET-MAD, 64 runs (169 atoms): 2,095 to 5,695 s each on 4 vCPUs (AMD EPYC, Intel Xeon).", "r²SCAN relaxation, 127 runs (169 atoms): 546 to 6,864 s each on 16 vCPUs (AMD EPYC, Intel Xeon).", "HSE06 single point, 4 runs (169 atoms): 672 to 1,962 s each on 16 vCPUs (AMD EPYC, Intel Xeon).", "r²SCAN relaxation, with no result as it passed its time limit: 21,604 s on 16 vCPUs (Intel Xeon)."]}